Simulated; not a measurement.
{"formula": "Ga3PSe3", "space_group": "Pmn2_1", "property": "lattice thermal conductivity", "of": {"temperature_K": 300}, "method": {"name": "the phonons' Boltzmann equation with three-phonon, four-phonon and isotope scattering, and wave-like tunnelling between branches, on forces from r²SCAN", "program": "The DFT code, phono3py 4.13 and FourPhonon 1.3, with our own scripts for the force constants", "known_error": "In our test of r²SCAN near 300 K on 44 crystals that are bonded in three dimensions, it lay typically 13% above single crystals' measured values and 50% above polycrystals', and one in ten was off by a factor of 2."}, "notes": ["The crystal is taken as perfectly ordered, and any mixing of its elements on one kind of site, as in a solid solution, would usually lower the conductivity, and greatly if their masses differ widely.", "The conductivity is a mean over directions, for the perfect lattice as it is at 0 K, whether or not that survives to this temperature.", "The force constants were fitted to the forces in 100 randomly displaced supercells, with Born charges found by perturbation theory with r²SCAN.", "The strongest bonds set the cubic forces' share, which says little of a loosely held atom.", "The carriers' medians are weighted by the heat that each mode carries, and that of the free path needn't be the product of the other two. These medians follow whichever modes still carry the heat, so more scattering can raise them.", "The carriers' speed along a direction is only its part that way, and the figures that name no direction are of the mean.", "Branches are counted from the lowest at each wavevector.", "The phonons' mesh has 561 wavevectors, and a listed mode's share of the heat is that of all its equivalent wavevectors together. The modes nearest Γ also stand for the longer waves that the mesh misses, so their shares, and those of the lowest frequencies, depend on the mesh.", "Tunnelling between branches is in the conductivity, and is left out of the shares of the heat and of the medians.", "The grains' walls are taken to scatter every phonon. The values by axis within one grain include tunnelling.", "An element's sites are numbered in the order in which the structure lists them.", "Wavevectors q are in the reciprocal axes of the conventional cell.", "The remaining notes are on the crystal's structure and ground state.", "The gap in r²SCAN is typically 20 to 30% too narrow, by our tests."], "values": {"conductivity_W_per_m_K": 7.4, "conductivity_by_axis_W_per_m_K": {"a": 12, "b": 4.3, "c": 5.6}, "isotopically_pure_conductivity_W_per_m_K": 7.7, "conductivity_in_100_nm_grains_W_per_m_K": 4.4, "conductivity_by_axis_within_one_100_nm_grain_W_per_m_K": {"a": 8.0, "b": 2.0, "c": 3.1}, "frequency_below_which_heat_is_carried_in_100_nm_grains_cm-1": {"50%": 62, "90%": 126}, "percent_of_heat_by_the_lowest_three_branches_in_100_nm_grains": 41, "lattice_thermal_diffusivity_mm2_per_s": 4.6, "isochoric_heat_capacity_MJ_per_m3_K": 1.61, "heat_carriers": {"median_free_path_nm": 65, "median_speed_km_per_s": 1.9, "median_lifetime_ps": 33, "percent_of_heat_capacity_that_carries_half_the_heat": 1.9}, "heat_carriers_along_the_best_direction": {"median_speed_km_per_s": 1.6, "median_lifetime_ps": 23, "percent_of_heat_capacity_that_carries_half_the_heat": 2.3}, "heat_carriers_along_the_worst_direction": {"median_speed_km_per_s": 1.6, "median_lifetime_ps": 44, "percent_of_heat_capacity_that_carries_half_the_heat": 0.28}, "frequency_below_which_heat_is_carried_cm-1": {"50%": 47, "90%": 101}, "percent_of_heat_by_frequency_cm-1": {"0 to 40": 42, "40 to 60": 21, "60 to 80": 17, "80 to 100": 9, "100 to 120": 4, "120 to 140": 1, "140 to 160": 1, "over 160": 4}, "percent_of_heat_by_branch": {"1": 23, "2": 18, "3": 15, "4": 9, "5": 6, "6": 3, "7 to 42": 27}, "modes_that_carry_the_most_heat": [{"branch": 3, "at": "q = (0, 0, 1/11)", "equivalent_wavevectors": 2, "frequency_cm-1": 21, "speed_km_per_s": 3.7, "lifetime_ps": 160, "percent_of_heat": 2.2}, {"branch": 1, "at": "q = (1/17, 1/3, 1/11)", "equivalent_wavevectors": 8, "frequency_cm-1": 21, "speed_km_per_s": 2.2, "lifetime_ps": 120, "percent_of_heat": 2.2}, {"branch": 4, "at": "q = (0, 1/3, 0)", "equivalent_wavevectors": 2, "frequency_cm-1": 30, "speed_km_per_s": 3.9, "lifetime_ps": 75, "percent_of_heat": 1.7}, {"branch": 3, "at": "q = (1/17, 0, 0)", "equivalent_wavevectors": 2, "frequency_cm-1": 25, "speed_km_per_s": 4.5, "lifetime_ps": 90, "percent_of_heat": 1.7}, {"branch": 2, "at": "q = (0, 1/3, 1/11)", "equivalent_wavevectors": 4, "frequency_cm-1": 20, "speed_km_per_s": 2.1, "lifetime_ps": 160, "percent_of_heat": 1.5}, {"branch": 2, "at": "q = (1/17, 1/3, 0)", "equivalent_wavevectors": 4, "frequency_cm-1": 25, "speed_km_per_s": 2.9, "lifetime_ps": 77, "percent_of_heat": 1.5}, {"branch": 1, "at": "q = (1/17, 1/3, 0)", "equivalent_wavevectors": 4, "frequency_cm-1": 22, "speed_km_per_s": 2.5, "lifetime_ps": 92, "percent_of_heat": 1.3}, {"branch": 3, "at": "q = (1/17, 1/3, 0)", "equivalent_wavevectors": 4, "frequency_cm-1": 33, "speed_km_per_s": 2.9, "lifetime_ps": 67, "percent_of_heat": 1.3}], "heat_capacity_weighted_anharmonic_linewidth_percent_of_frequency": 0.9, "cubic_forces_at_classical_thermal_displacements_percent_of_harmonic": 17, "four_phonon_percent_of_heat_carrying_phonons_scattering": 14, "tunnelling_percent_of_conductivity": 1}, "structure": {"cell": {"a": 3.86, "b": 15.504, "c": 5.553}, "sites": [["Ga", "2a", 0, 0.0587, 0], ["Ga", "2a", 0, 0.5683, 0.0077], ["Ga", "2a", 0, 0.8108, 0.0114], ["P", "2a", 0, 0.9368, 0.2537], ["Se", "2a", 0, 0.1916, 0.2349], ["Se", "2a", 0, 0.4329, 0.2329], ["Se", "2a", 0, 0.6889, 0.2604]], "relaxed_in": "r²SCAN", "starting_structure": "a calculated one, made by putting other elements into a structure from the Materials Project or the Crystallography Open Database and relaxing it with the learned potential PET-OMat"}, "ground_state": {"method": "r²SCAN", "program": "dft", "energy_above_hull_meV_per_atom": 6, "magnetic_order": "none"}, "notes_on_the_results": {"notes": ["The conductivity would be 21% higher without four-phonon scattering, and 2% lower in the relaxation-time approximation.", "Our own correction for the longest sound waves, which phono3py's mesh samples poorly, gives 10% of the conductivity.", "By the fitted force constants, the lowest optical mode at Γ is 29 cm⁻¹, moving the atoms mostly along a, with 50% of its kinetic energy on Ga (26% on Ga2 and 15% on Ga1) and 43% on Se (29% on Se2 and 12% on Se1); and the lowest mode of the waves that double the cell, at q = (0, 1/2, 0), is 16 cm⁻¹, moving the atoms mostly along a, with 51% of its kinetic energy on Ga (27% on Ga1 and 24% on Ga3), 37% on Se (27% on Se1) and 12% on P. Under 40 cm⁻¹ the fit can be off by tens of cm⁻¹, and can hide a weak instability. A mode can be low because its atoms are heavy, so these shares needn't show which atom is held most loosely.", "A separate calculation of its harmonic spectrum, by frozen waves, found no imaginary mode at its own wavevectors."]}, "run_times": {"this_property": ["Drawing of randomly displaced supercells: 2 s on 4 vCPUs (AMD EPYC).", "r²SCAN single point, 92 runs: from 11 s (56 atoms, 4 k-points) to 48 s (70 atoms, 12 k-points) on 16 vCPUs (AMD EPYC), summing to 30 min.", "r²SCAN single point, 12 runs (42 atoms): from 22 s to 32 s (both of those: 6 k-points) on 4 vCPUs (AMD EPYC), summing to 5.3 min.", "r²SCAN DFPT permittivity and Born charges with their ground state (14 atoms, 70 k-points, 240-point k-mesh for the density and further k-points of its own for the field's response): 2.3 min on 16 vCPUs (AMD EPYC).", "phono3py and FourPhonon, phonon Boltzmann transport with three-phonon scattering and randomly sampled four-phonon processes, after a fit of force constants to given forces (14 atoms, 561 three-phonon q-points): 4.0 min on 16 vCPUs (AMD EPYC).", "Together these used 10 vCPU-hours."]}}